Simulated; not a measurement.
{"formula": "SrP2O6", "space_group": "C2/c", "property": "electric field gradients and quadrupole couplings", "method": {"name": "r²SCAN", "program": "dft", "known_error": "In our tests on 74 crystals, 83 quadrupole couplings of various elements lay typically 10% from the measured ones, and within 25% four times in five, though small ones can be far off."}, "notes": ["The gradients are for atoms at rest. Vzz is the tensor's principal value of largest size. A coupling is the size of eQVzz/h, for the isotope's tabulated quadrupole moment Q (Stone, IAEA, INDC(NDS)-0833, 2021). A site's number counts its element's sites in the structure's order.", "The remaining notes are on the crystal's structure and ground state.", "The gap in r²SCAN is typically 20 to 30% too narrow, by our tests."], "structure": {"cell": {"a": 10.618, "b": 10.648, "c": 4.601, "beta": 97.13}, "sites": [["Sr", "4e", 0, 0.1413, 0.25], ["P", "8f", 0.2277, 0.4177, 0.1731], ["O", "8f", 0.1293, 0.0847, 0.7742], ["O", "8f", 0.1555, 0.3047, 0.2335], ["O", "8f", 0.1819, 0.4619, 0.846]], "relaxed_in": "r²SCAN", "starting_structure": "a calculated one from the Alexandria database"}, "values": {"sites": {"Sr": {"Vzz_1e21_V_per_m2": 3.8, "asymmetry": 0.58, "isotope": "87Sr", "quadrupole_coupling_size_MHz": 28.1, "highest_NQR_line_MHz": 4.55}, "P": {"Vzz_1e21_V_per_m2": -7.53, "asymmetry": 0.52}, "O1": {"Vzz_1e21_V_per_m2": 8.07, "asymmetry": 0.23, "Vzz_axis": "towards a neighbouring P", "isotope": "17O", "quadrupole_coupling_size_MHz": 5.0, "highest_NQR_line_MHz": 1.48}, "O2": {"Vzz_1e21_V_per_m2": 8.25, "asymmetry": 0.12, "Vzz_axis": "towards a neighbouring P", "isotope": "17O", "quadrupole_coupling_size_MHz": 5.11, "highest_NQR_line_MHz": 1.53}, "O3": {"Vzz_1e21_V_per_m2": 12.9, "asymmetry": 0.47, "Vzz_axis": "at 26° to its shortest bond (to P)", "isotope": "17O", "quadrupole_coupling_size_MHz": 7.97, "highest_NQR_line_MHz": 2.3}}}, "ground_state": {"method": "r²SCAN", "program": "dft", "energy_above_hull_meV_per_atom": 22, "magnetic_order": "none"}, "notes_on_the_results": {"notes": ["By Löwdin's projections, O1's p orbital along the axis of Vzz holds 1.55 electrons, and the two across it 1.76 each on average; O2's p orbital along the axis of Vzz holds 1.56 electrons, and the two across it 1.76 each on average; O3's p orbital along the axis of Vzz holds 1.48 electrons, and the two across it 1.80 each on average. These counts move charge from anions to cations, so they compare only between sites with like neighbours, and to about 0.03 electron. In our tests such counts followed large changes of a gradient, but not always those of about 10%.", "The remaining notes are on the crystal's structure and ground state.", "The crystal lies 22 meV per atom above another structure of this formula, a measured one (COD 8104077) in space group P2_1/c."]}, "run_times": {"this_property": ["r²SCAN single point with electric field gradients (18 atoms, 168 k-points): 9 s on 16 vCPUs (AMD EPYC).", "r²SCAN single point (18 atoms, 168 k-points): 11 s on 16 vCPUs (AMD EPYC).", "Together these used 5.3 vCPU-minutes."]}}